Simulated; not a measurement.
{"formula": "AlPS4", "space_group": "I222", "property": "Seebeck coefficient against doping and temperature", "of": {"carriers": "electrons"}, "method": {"name": "Boltzmann equation at a constant relaxation time, on r²SCAN's bands with spin–orbit coupling and without rVV10", "program": "The DFT code and BoltzTraP2 26.3.1", "known_error": "In our only tests with gaps over 1 eV in r²SCAN, on three oxides and TiCoSb, whose gaps reach 2.2 eV, it fell short of all 14 measured coefficients, typically by a third."}, "notes": ["BoltzTraP2 interpolated the bands from 192 k-points that symmetry leaves distinct, and misses further points near the edges by about 1 meV.", "Each mass is that of one parabolic band with as many electrons and the same conductivity or Seebeck coefficient.", "The values without an axis are for grains of all orientations side by side.", "While one sign of carrier conducts, the coefficient depends on how the relaxation time changes with energy, and not on its length. The second set of values has scattering in proportion to the density of states, which in doped crystals missed measurements by more, nearly always falling short, and sometimes had the wrong sign.", "The highest power factor is sought among the dopings of 10¹⁷ to 10²¹ per cm³ that give the coefficient the carriers' own sign, and leave the Fermi level within 0.5 eV of the gap.", "Doping only moves the Fermi level in the static crystal's bands, which is crude at 10²¹ per cm³. Phonon drag and polarons are left out, and whether the crystal can be so doped or so heated isn't calculated.", "The remaining notes are on the crystal's structure and ground state.", "The gap in r²SCAN+rVV10 is typically 20 to 30% too narrow, by our tests."], "values": {"net_doping_per_cm3": [1e+18, 1e+19, 1e+20, 1e+21], "seebeck_coefficient_microvolt_per_K": {"300 K": [-516, -320, -140, -37], "600 K": [-606, -408, -217, -77], "900 K": [-664, -466, -272, -113]}, "seebeck_coefficient_with_scattering_by_density_of_states_microvolt_per_K": {"300 K": [-467, -273, -102, -6], "600 K": [-553, -356, -167, -18], "900 K": [-602, -404, -210, -42]}, "seebeck_coefficient_by_axis_microvolt_per_K": {"a": {"300 K": [-530, -334, -152, -47], "600 K": [-626, -429, -237, -100], "900 K": [-693, -496, -302, -146]}, "b": {"300 K": [-516, -320, -139, -34], "600 K": [-604, -406, -215, -68], "900 K": [-657, -459, -265, -100]}, "c": {"300 K": [-513, -316, -136, -35], "600 K": [-601, -403, -213, -72], "900 K": [-658, -460, -266, -107]}}, "conductivity_over_relaxation_time_1e18_per_ohm_m_s": {"300 K": [0.027, 0.27, 2.6, 21], "600 K": [0.025, 0.25, 2.4, 20], "900 K": [0.022, 0.22, 2.2, 18]}, "conductivity_over_relaxation_time_by_axis_1e18_per_ohm_m_s": {"a": {"300 K": [0.011, 0.11, 1.1, 12], "600 K": [0.011, 0.11, 1.1, 12], "900 K": [0.011, 0.11, 1.1, 11]}, "b": {"300 K": [0.028, 0.28, 2.8, 21], "600 K": [0.026, 0.26, 2.6, 20], "900 K": [0.023, 0.23, 2.3, 17]}, "c": {"300 K": [0.041, 0.41, 3.9, 29], "600 K": [0.037, 0.37, 3.6, 27], "900 K": [0.033, 0.33, 3.2, 25]}}, "fermi_level_above_the_conduction_band_bottom_eV": {"300 K": [-0.09, -0.03, 0.05, 0.27], "600 K": [-0.24, -0.12, 0.02, 0.25], "900 K": [-0.41, -0.23, -0.04, 0.22]}, "conductivity_mass_in_electron_masses": {"300 K": [1.1, 1.1, 1.1, 1.4], "600 K": [1.1, 1.1, 1.2, 1.4], "900 K": [1.3, 1.3, 1.3, 1.6]}, "seebeck_mass_in_electron_masses": {"300 K": [1.2, 1.2, 1.2, 1.2], "600 K": [1.2, 1.2, 1.2, 1.3], "900 K": [1.2, 1.2, 1.3, 1.4]}, "highest_power_factor_over_relaxation_time_1e10_W_per_m_K2_s": {"300 K": 5.0, "600 K": 13, "900 K": 23}, "doping_at_that_power_factor_per_cm3": {"300 K": 1e+20, "600 K": 3e+20, "900 K": 6e+20}, "seebeck_coefficient_at_that_power_factor_microvolt_per_K": {"300 K": -137, "600 K": -142, "900 K": -138}, "gap_of_these_bands_eV": 2.78}, "structure": {"cell": {"a": 5.652, "b": 5.681, "c": 9.124}, "sites": [["Al", "2a", 0, 0, 0], ["P", "2b", 0.5, 0, 0], ["S", "8k", 0.2233, 0.2941, 0.3765]], "relaxed_in": "r²SCAN+rVV10", "starting_structure": "a calculated one from the Materials Project"}, "ground_state": {"method": "r²SCAN+rVV10", "program": "dft", "energy_above_hull_meV_per_atom": 10, "magnetic_order": "none"}, "notes_on_the_results": {"notes": ["The bands have a gap of 2.78 eV, against a gap of 2.78 eV without spin–orbit coupling.", "Within 0.3 eV of their bottom, the conduction bands have minima at the zone-boundary point k = (0, 0, 1) (one valley). Here k is in the reciprocal axes of the conventional cell. Valleys with a barrier of under 15 meV between them count as one.", "The remaining notes are on the crystal's structure and ground state.", "The crystal lies 10 meV per atom above another structure of this formula, one built by analogy with a form of GaPS₄, in space group P2_1/c."]}, "run_times": {"this_property": ["r²SCAN single point, 2 runs (6 atoms): 5 s (72 k-points) and 7 s (245 k-points) on 4 vCPUs (AMD EPYC).", "r²SCAN single point with band energies, 3 runs (6 atoms, 72 k-points): from 6 s (bands at 20 k-points) to 8 s (bands at 74 k-points) on 4 vCPUs (AMD EPYC), summing to 20 s.", "r²SCAN+SOC single point with band energies, 3 runs (6 atoms, 72 k-points): from 5 s (bands at 31 k-points) to 13 s (bands at 153 k-points) on 16 vCPUs (AMD EPYC), summing to 25 s.", "BoltzTraP2, band interpolation and Boltzmann transport (6 atoms, 12 bands, 192 irreducible k-points): 5 s on 4 vCPUs (AMD EPYC).", "BoltzTraP2, band interpolation and search for valleys (6 atoms, 12 bands, 192 irreducible k-points): 2 s on 4 vCPUs (AMD EPYC).", "Together these used 9.3 vCPU-minutes."]}}